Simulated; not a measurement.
{"formula": "Y6GeS5", "space_group": "C2/m", "property": "Bader charges", "method": {"name": "r²SCAN, with Bader's analysis of the density", "program": "our DFT code", "known_error": "In our tests on over 100 crystals, our DFT code's and VASP's mean charges of an element differed by 0.01 e in the median, and by about 0.3 e at most, in perchlorates, where our DFT code's match a calculation with all the electrons."}, "notes": ["A Bader charge is not an oxidation state: in a salt it's usually smaller, and in an alloy it also counts how the atoms share the space.", "Our own script averages the atoms' charges, and gives any maximum of the density on a bond between two like atoms of a non-metal or metalloid to those atoms.", "Electrons between the atoms, as in an electride, count as an atom's unless the density has a maximum there."], "values": {"mean_charges_e": {"Y": 1.75, "Ge": -2.19, "S": -1.66}, "mean_basin_volumes_Å3": {"Y": 15.4, "Ge": 32.3, "S": 27.6}}, "structure": {"cell": {"a": 6.857, "b": 11.875, "c": 6.851, "beta": 109.46}, "sites": [["Y", "4i", 0.2491, 0, 0.7506], ["Y", "8j", 0.2491, 0.166, 0.2495], ["Ge", "2a", 0, 0, 0], ["S", "2d", 0, 0.5, 0.5], ["S", "4g", 0, 0.3331, 0], ["S", "4h", 0, 0.1671, 0.5]], "relaxed_in": "r²SCAN", "starting_structure": "a calculated one from the Alexandria database"}, "ground_state": {"method": "r²SCAN", "program": "our DFT code", "energy_above_hull_meV_per_atom": 2, "magnetic_order": "none"}, "run_times": {"this_property": ["Our DFT code, r²SCAN single point with Bader charges (12 atoms, 360 k-points): 16 s on 16 vCPUs (AMD EPYC)."]}}